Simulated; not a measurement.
{"formula": "Ca3Ni4In2", "space_group": "C2/m", "property": "orbital make-up of the electronic states", "method": {"name": "r²SCAN, with Löwdin's projections of the states", "program": "our DFT code", "known_error": "In our tests on 61 crystals, our DFT code and VASP agreed within 0.05 eV on a centre and 1 point on a share nine times in ten, but another choice of orbitals often changes a share by 10 to 60% of itself, and typically moves a centre by 0.1 eV, or by 0.3 for an early metal's d and 0.7 for a metal's p."}, "notes": ["Our DFT code projects the states on free atoms' orbitals, made orthogonal by Löwdin's method, and our own script averages over energy, so counts and shares are approximate.", "A shell's centre is the mean energy of the middle 80% of its filled states, over all its element's atoms, and its marks are the means around their 10% and 90% points. Its count includes its share of the bonds, so a formally empty shell has one too.", "Energies are from the Fermi level, and states are counted down to −12 eV, or −17 for In 5s and In 5p. A shell may have gaps between its marks, so its centre is a mean and needn't be a level. Weight in a distant band can pull a mark far out, and the centre too.", "Densities of states are of both spins, and are converged to about 5%, except beside narrow peaks and in dips. Those at the Fermi level are averaged over about 0.1 eV, so beside a steep edge they take in its tail.", "The rest of the states lies in shells that aren't named, such as most elements' outer s, or in no orbital, as between the atoms. Most metals' empty p shells aren't projected on, so their neighbours' counts and shares take in part of that weight.", "The empty d shell of Ca is projected on for the shares, and not for the counts.", "The d shell of Ca is wide enough to take in part of the neighbours' states, so its weight at the Fermi level can be too high.", "These states are calculated without spin–orbit coupling, which would split In 5p."], "structure": {"cell": {"a": 10.322, "b": 4.282, "c": 8.412, "beta": 99.53}, "sites": [["Ca", "2a", 0, 0, 0], ["Ca", "4i", 0.3731, 0, 0.6197], ["Ni", "4i", 0.0798, 0, 0.6245], ["Ni", "4i", 0.2541, 0, 0.9205], ["In", "4i", 0.3222, 0, 0.2277]], "relaxed_in": "r²SCAN", "starting_structure": "a calculated one from the Open Quantum Materials Database"}, "values": {"filled_shells": {"Ni 3d": {"electrons_per_atom": 9.0, "centre_eV": -1.51, "lower_mark_eV": -2.4, "upper_mark_eV": -0.7}, "In 5s": {"electrons_per_atom": 1.5, "centre_eV": -6.07, "lower_mark_eV": -7.6, "upper_mark_eV": -2.4}, "In 5p": {"electrons_per_atom": 2.9, "centre_eV": -2.49, "lower_mark_eV": -4.3, "upper_mark_eV": -0.4}}, "states_at_the_fermi_level_per_eV_per_atom": 0.68, "mean_states_per_eV_per_atom_in_ranges_from_the_fermi_level": {"−1.5 to 0 eV": 1.69, "−0.3 to 0 eV": 0.72, "0 to 0.3 eV": 0.6, "0 to 1.5 eV": 0.54}, "shares_at_the_fermi_level_percent": {"Ni 3d": 46, "In 5p": 25, "Ca 3d": 14, "In 5s": 2, "the rest": 13}, "states_at_the_fermi_level_per_eV_per_atom_of_its_element": {"Ca 3d": 0.29, "Ni 3d": 0.7, "In 5s": 0.057, "In 5p": 0.75}}, "ground_state": {"method": "r²SCAN", "program": "our DFT code", "energy_above_hull_meV_per_atom": 72, "magnetic_order": "none"}, "notes_on_the_results": {"notes": ["Within 1.5 eV of the Fermi level the density of states, per eV and atom and averaged over about 0.1 eV, is highest (3.61) at −1.35 eV. It stays above half of that from −2.03 to −1.07 eV, which reaches beyond those 1.5 eV. Within 1.5 eV of the Fermi level it is lowest (0.36) at +0.90 eV."]}, "run_times": {"this_property": ["Our DFT code, r²SCAN single point with density of states, 2 runs (9 atoms, 405 k-points, 2,312-point k-mesh for the density of states): 48 to 49 s each on 16 vCPUs (AMD EPYC).", "Of these, the runs added for the analysis of the shells (methods run: r²SCAN) used 13 vCPU-minutes.", "Of these, the runs added for the analysis of the Fermi level (methods run: r²SCAN) used 13 vCPU-minutes.", "A calculation may also rest on runs that weren't added for it."]}}